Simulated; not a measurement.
{"property": "core-level binding energies and their shifts (XPS)", "surface": "amorphous SiO₂ with 4.1 Si–CH₃ per nm²", "species": "HfCl4 (hafnium tetrachloride), adsorbed whole. Its Hf is bonded to 2 O of the surface.", "structure_from": "r²SCAN+rVV10 in our DFT code relaxed it, after a search with a learned potential. It's the lowest structure found in which the adsorbate stays whole, but the search also met a lower product of a reaction. In that functional it lies at -0.93 eV from the clean slab and the free adsorbate.", "series": ["Core levels after adsorption of compounds of Hf on amorphous SiO₂ with 4.1 Si–CH₃ per nm², changing the ligands", "Core levels after adsorption of the compounds MCl4 on amorphous SiO₂ with 4.1 Si–CH₃ per nm², changing the central atom M", "Core levels after adsorption of HfCl4 on the metals, nitrides and oxides that meet in selective deposition, changing the surface", "Core levels after adsorption of HfCl4 on amorphous SiO₂, changing how the surface is ended"], "slab": "The slab was cut from a glass that the learned potential PET-MAD-S 1.6 quenched from the melt, and that r²SCAN+rVV10 relaxed to zero stress. Its lower part is held, and the cut bonds there are capped with H or OH. That potential chose which silanols to condense, and annealed the top, and r²SCAN+rVV10 then chose among several forms. CH₃ took the place of every silanol's OH, and one Si bears two. Here its cell has 54 O, 29 Si, 24 H, 6 C, Hf and 4 Cl in all, on 1.45 nm², which makes 0.69 of the added species per nm². This is one patch of 1.5 nm² of one glass, whose sites differ from each other and from other patches'. It has strained small rings, and hollows about 5 Å deep. Its CH₃ are crowded, so taking one off can also release strain.", "definition": "A binding energy is the energy that takes one electron out of that atom's core shell, with the other electrons relaxed and the nuclei held, as in the main line of an X-ray photoelectron spectrum (XPS). It counts from the clean face's vacuum level, with the substrate's own lines held where they are on the clean face, as spectra are aligned in practice. A measured spectrum counts from the sample's Fermi level, and so lies several eV lower, so it's the distances between the lines here, the substrate's included, that compare with one. A shift is this line less the other, so that a positive one is a higher binding energy. Its initial-state part is the change in the depth of the shell's Kohn–Sham level without a hole, and its final-state part is the rest, which is negative where the hole is better screened. Satellites, multiplets and vibrations are left out.", "method": "Plane-wave PAW DFT in VASP 6.6.1, in r²SCAN, HSE06 and PBEsol, all on that one structure, with a cutoff of 450 eV, real-space projectors, Gaussian smearing of 0.05 eV, the Γ point, and the Coulomb kernel cut off across the vacuum. The PAW files are O, Si_GW, H, C, Hf_sv_GW and Cl_GW. Each energy is the difference of two self-consistent total energies, with and without the hole (ΔSCF). The hole is spherical and has no spin, and the rest of the core is frozen. The runs have no spin. The electron leaves the slab. Our own classical correction turns the thin slab, with a hole in every cell, into a thick solid with one hole. It treats the hole as a charge in a layered dielectric (after Komsa and Pasquarello, Phys. Rev. Lett. 110, 095505, 2013), whose permittivity is the slab's own answer to a field in r²SCAN. With a hole the bands' fillings are held, with few or no empty bands, so VASP's warnings of too few bands and of their order are expected. The energy is minimised until a step gains under 3 meV, or for at most 16 steps (twice, if those still gain over 30), in PBEsol from the ground state's orbitals, and then in each other functional from the last one's. That aims at the state which grows out of the ground state, though where the hole pulls an empty level down, electrons can drift into it. Charges are Bader's, from critic2, and count the hole's own. They're only a rough guide to a shift, since a hole makes its atom's basin swell, and the border between two atoms of one element moves easily. So a species' gain of Bader electrons overstates what the hole draws from the slab, most of all where its atom is bonded to the surface. A bond here is a distance within about 0.4 Å of the sum of two covalent radii.", "scale": "The calculation gives only differences, so each functional is made to match one measured line of each element, which no shift depends on: Hf 4f7/2 at 14.2 eV from the Fermi level in hafnium (as given by the X-Ray Data Booklet), with HSE06 made to match r²SCAN on HfCl4 gas instead; Cl 2p3/2 at 207.39 eV in HCl gas (as given by Beach, 1985); O 1s at 539.9 eV in H2O gas (as given by Ozaki et al., 2016); Si 2p3/2 at 107.1 eV in SiH4 gas (our estimate from the 107.3 eV that Ozaki et al., 2016 give for Si 2p, which we take for the doublet's centre). ", "known_errors": "Our lab check was on OH, water and small molecules on oxides, half of them on TiO₂. r²SCAN missed 14 measured shifts between two lines of one element in one sample by 0.30 eV on average, or 11% of their mean size (HSE06 by 0.31 eV and PBEsol by 0.29 eV), and by 1.1 at most, and had the right sign in 14 of the 14 of 0.2 eV or more. It missed 4 distances between lines of unlike elements by 0.34 eV on average, or 0.16% (HSE06 by 0.26 eV and PBEsol by 0.53 eV), and by 0.5 at most. That met our own marks. It had no case like this one, with such a species on this sort of substrate, so these values' errors may be larger. A transition metal's own line in a compound is less sure: r²SCAN missed 6 measured shifts of Ti, Cr, Fe and Co between gases by 0.45 eV on average, or 18% (HSE06 by 0.30 eV). The scale of Hf is set in a metallic crystal, and carries over to other materials less well. On such scales r²SCAN's binding energies of gases were off from measurements by -0.1 to +0.1 eV for Sn, -1.2 to -0.3 eV for Ti, -1.1 to -0.3 eV for Cr, +0.3 to +0.4 eV for Fe and +0.2 to +0.9 eV for Co (at most 0.3%), and no other element was tested. A distance between such a line and another element's has that error too, and shifts between like compounds should be surer. On the molecules by which we chose the PAW files, r²SCAN's shifts differed on average from those of all-electron PySCF, whose whole core relaxes, by 0.04 eV for Hf (2%; 3 molecules; 0.25 eV in the final-state part alone), 0.09 eV for Cl (3%; 7 molecules; 0.03 eV in the final-state part alone), 0.03 eV for O (2%; 8 molecules; 0.05 eV in the final-state part alone) and 0.18 eV for Si (7%; 6 molecules; 0.11 eV in the final-state part alone). In tests on a few insulators and semiconductors, a line moved by 0.03 eV on average and 0.16 at most with the holes twice as far apart, at the same coverage (21 holes, in PBEsol); by 0.03 eV on average and 0.10 at most with a thicker slab (9 holes, in PBEsol); by 0.01 eV on average and 0.08 at most with a finer k-mesh (15 holes, in PBEsol); by 0.03 eV on average and 0.13 at most with a cutoff of 600 eV and exact projectors (9 holes, in r²SCAN). Between our thin slabs of one compound, the distance of the substrate's own lines from each other varies by up to about 0.4 eV (0.7 in SrTiO₃). No shift of a surface species from a free molecule was checked against measurements, and such a one also has the error of the face's vacuum level. The lines are for this coverage, and include the field of the species in the other cells. In three PBEsol tests outside metals, a quarter of the coverage moved a line by 0.14 to 0.37 eV, or 14 to 27% of the species' change to the vacuum level. A line also depends on its structure: bonds 0.02 Å shorter moved one molecule's Hf 4f by 0.22 eV.", "substrate": {"about": "Its own lines are of a hole on one atom near the clean slab's middle, which is only 5 Å under its outermost atoms, moved by their initial-state shifts to the mean of that element's atoms there.", "binding_energy_eV": {"Si 2p3/2": {"r²SCAN": 108.09, "HSE06": 108.1, "PBEsol": 107.83}, "O 1s": {"r²SCAN": 537.34, "HSE06": 537.28, "PBEsol": 537.31}}, "standard_deviation_of_those_atoms'_levels_in_r²SCAN_eV": {"Si": 0.22, "O": 0.18}, "electronic_permittivity_in_the_slab's_middle_in_r²SCAN": 2.3, "change_of_the_vacuum_level_from_the_clean_face's_in_r²SCAN_eV": 1.11}, "lines": [{"line": "Hf 4f7/2", "atom": "Hf1", "which_is": "Hf in HfCl4, bonded to 4 Cl, and to 2 O of the surface", "atoms_like_it_with_itself": 1, "bond_lengths_ang": {"Cl": [2.32, 2.33, 2.4, 2.4], "surface O": [2.35, 2.4]}, "height_over_the_clean_face's_outermost_heavy_atom_ang": 0.5, "binding_energy_eV": {"r²SCAN": 22.21, "HSE06": 22.22, "PBEsol": 21.77}, "shifts": [{"from": "free HfCl4's Hf bonded to 4 Cl", "eV": {"r²SCAN": -2.06, "HSE06": -2.05, "PBEsol": -2.12}, "initial-state_part_in_r²SCAN_eV": -1.26, "final-state_part_in_r²SCAN_eV": -0.8}], "in_r²SCAN": {"bader_charge_without_and_with_the_hole_e": [2.43, 2.44], "species'_gain_of_bader_electrons_with_the_hole": 0.15, "correction_for_the_hole's_images_already_included_eV": 2.42}}, {"line": "Cl 2p3/2", "atom": "Cl2", "which_is": "Cl in HfCl4, bonded to Hf", "atoms_like_it_with_itself": 2, "bond_lengths_ang": {"Hf": [2.4]}, "height_over_the_clean_face's_outermost_heavy_atom_ang": 0.1, "binding_energy_eV": {"r²SCAN": 203.19, "HSE06": 203.2, "PBEsol": 203.21}, "shifts": [{"from": "free HfCl4's Cl bonded to Hf", "eV": {"r²SCAN": -2.94, "HSE06": -2.95, "PBEsol": -2.93}, "initial-state_part_in_r²SCAN_eV": -2.12, "final-state_part_in_r²SCAN_eV": -0.82}], "in_r²SCAN": {"bader_charge_without_and_with_the_hole_e": [-0.65, 0.07], "species'_gain_of_bader_electrons_with_the_hole": 0.09, "correction_for_the_hole's_images_already_included_eV": 2.38}}, {"line": "Cl 2p3/2", "atom": "Cl3", "which_is": "Cl in HfCl4, bonded to Hf", "atoms_like_it_with_itself": 2, "bond_lengths_ang": {"Hf": [2.32]}, "height_over_the_clean_face's_outermost_heavy_atom_ang": 1.9, "binding_energy_eV": {"r²SCAN": 203.67, "HSE06": 203.67, "PBEsol": 203.67}, "shifts": [{"from": "free HfCl4's Cl bonded to Hf", "eV": {"r²SCAN": -2.46, "HSE06": -2.48, "PBEsol": -2.47}, "initial-state_part_in_r²SCAN_eV": -1.74, "final-state_part_in_r²SCAN_eV": -0.72}], "in_r²SCAN": {"bader_charge_without_and_with_the_hole_e": [-0.6, 0.11], "species'_gain_of_bader_electrons_with_the_hole": 0.09, "range_of_the_like_atoms'_initial-state_shifts_from_this_one_eV": [0.0, 0.13], "correction_for_the_hole's_images_already_included_eV": 2.5}}, {"line": "O 1s", "atom": "O4", "which_is": "surface O bonded to 2 Si, and to Hf of the species", "atoms_like_it_with_itself": 2, "bond_lengths_ang": {"Si": [1.63, 1.66], "species Hf": [2.35]}, "height_over_the_clean_face's_outermost_heavy_atom_ang": -1.5, "binding_energy_eV": {"r²SCAN": 537.83, "HSE06": 537.82, "PBEsol": 537.78}, "shifts": [{"from": "the substrate's own line", "eV": {"r²SCAN": 0.49, "HSE06": 0.54, "PBEsol": 0.48}, "initial-state_part_in_r²SCAN_eV": 0.63, "final-state_part_in_r²SCAN_eV": -0.14}], "in_r²SCAN": {"bader_charge_without_and_with_the_hole_e": [-1.61, -0.93], "range_of_the_like_atoms'_initial-state_shifts_from_this_one_eV": [0.0, 0.31], "correction_for_the_hole's_images_already_included_eV": 2.24}}], "agreement_of_the_functionals": {"shifts_whose_sign_they_agree_on": 4, "shifts_whose_sign_they_disagree_on": 0, "their_mean_span": "0.04 eV, or 2% of the shifts' mean size"}, "clean_face's_top_atoms'_binding_energies_in_r²SCAN_eV": ["O bonded to 2 Si, 1.6 Å deep: 537.11"], "structure": {"about": "In Å, with z along the outward normal. The atoms with lines are numbered, and the rest of the species and the slab's nearest atoms follow.", "cell_ang": [[12.048, 0.0, 0.0], [-0.184, 12.041, 0.0], [0.0, 0.0, 23.0]], "atoms": ["Hf1 0.00 0.00 0.00", "Cl2 -0.89 2.19 -0.36", "Cl3 -1.70 -0.72 1.41", "O4 1.07 0.56 -2.02", "Cl 0.79 -2.19 -0.54", "Cl 1.81 0.64 1.32", "Si -0.10 0.28 -3.12", "Si 2.55 1.11 -2.53", "O -1.17 -0.42 -2.06", "O 2.50 2.63 -2.03", "O 2.41 1.11 -4.18", "O 0.46 -0.81 -4.15", "H -3.41 2.73 -1.02", "O -0.67 1.64 -3.74", "H 3.31 -2.97 -1.24", "C 3.83 -0.01 -1.86", "H 3.57 -1.03 -2.14", "H 3.85 0.06 -0.77", "H 2.85 -4.65 -1.45", "C 3.68 -4.00 -1.18", "O -1.51 -2.80 -3.15"]}, "run_times": ["the ground state of a slab in VASP, in PBEsol and then r²SCAN and then HSE06, with its answer to a field (118 atoms): 1,578 s on 16 vCPUs (AMD EPYC).", "a core hole of a slab in VASP, in PBEsol and then r²SCAN and then HSE06, 4 runs (118 atoms): 642 to 955 s each on 16 vCPUs (AMD EPYC, Intel Xeon)."]}